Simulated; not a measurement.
{"material": "Pm-3n Mo₃Ga(111) on Fm-3m PoO₂(111)", "family": "metals on semiconductors and insulators", "design": {"substrate": "PoO2", "film": "Mo3Ga", "fit": 1}, "method": "One abrupt interface between two stoichiometric slabs in vacuum, at 0 K, with the film strained to the substrate. Indices are on the axes of each space group's standard setting. Each crystal was relaxed beforehand in r²SCAN+rVV10 in VASP. The learned potential PET-MAD ranked its faces and endings, and with D3 chose the arrangement, and but for magnetic metals and some other magnets set the film's thinning and inner displacements and each slab's far face, which DFT holds as they are. r²SCAN+rVV10 in our DFT code (PAW, 480 eV, dipole correction) relaxed up to 6 Å on each side of the interface, and the same atoms of each slab alone, for up to three pairs of endings. The values are those of the pair with the highest work of separation less the cost of its two cuts, which is the potential's less what the bare slabs gain in DFT. Band edges are those of the unstrained bulk crystals in HSE06, plus any spin–orbit shift, lined up by the atoms' potentials in each slab's middle, and followed to the interface along any field there. The spin–orbit shifts of PoO₂ are HSE06's own, on that build. They're how far the whole zone's edges move, against the mean potential, when the coupling is turned on.", "check_against_measurements": {"summary": "The barriers were compared with published measurements on 249 pairs, whatever face was measured and with a pair's two barriers related by its measured gap, and were 0.45 eV off for electrons and 0.53 for holes (root mean square), with the largest misses on wide gaps. Their differences between two substrates under one metal beat predicting none, though for electrons only narrowly without the gaps of over 5 eV, but those between two metals on one substrate didn't: they were 0.44 eV off against 0.38, though 70% of those measured at 0.2 eV or more had the right sign. The works were compared with those of 62 pairs, mostly from liquid drops on ceramics or glass and then raised by 28% (the median by which the solid metals' calculated surface energies exceed their liquids' measured surface tensions), and were 0.76 J/m² too high on average, most of all on nitrides, SiC and diamond, and their differences were worse than predicting none (1.04 against 0.54 J/m²). The dipole is unchecked. Where two metals' barriers were calculated to differ by 0.65 eV or more, the measured difference was typically a third of that, so a ranking of metals is the calculation's, and may not hold in real contacts. The 25 electron barriers that were calculated at 0.6 eV or less, with 1.5 eV or more for holes, were 0.5 eV too low on average. About a fifth of the library was added after this comparison: most of its magnets, ordered alloys and semimetals, every crystal of over 24 atoms, and those with Pr, Nd or a noble gas. Eleven electron barriers with those metals, seven of them Cr's, were then 0.77 eV off, or 0.43 without Cr on BN, which was 2.2 eV too low. Three more were stopped unfinished.", "properties": {"electron barrier": {"bar": "missed, with an error in a change of substrate of 0.63 eV, against a bar of 0.40 and 1.31 for predicting no change", "least_change_taken_as_resolved": "0.65 eV"}, "hole barrier": {"bar": "missed, with an error in a change of substrate of 0.80 eV, against a bar of 0.40 and 1.71 for predicting no change", "least_change_taken_as_resolved": "0.8 eV"}}, "failed": {"a barrier's change between two metals on one substrate": "an error of 0.44 eV, against a bar of 0.40 and 0.38 for predicting no change", "work of separation": "an error in a change of 1.04 J/m², against a bar of 0.45 and 0.54 for predicting no change"}}, "known_limit": "Against measurements of liquid metals on crystals with a gap, this method's works of separation did worse than predicting no change. They are those of ideal, clean faces, and can be many times the measured ones, above all on diamond, SiC and nitrides. Our DFT code often warns that a k-mesh, which is shifted off Γ, lacks the crystal's symmetry. For 107 bulk crystals with that warning, the HSE06 gaps were within 0.1 eV of VASP's. Its effect on the slabs is untested.", "warnings": ["Nothing tests how far the two crystals would react in time, or whether this interface could be grown. Other faces, endings or oxygen contents can give very different values."], "caution": "Some of these results are doubtful; see the notes after them.", "substrate": {"formula": "PoO2", "space_group": "Fm-3m", "lattice_lengths_A": [5.439, 5.439, 5.439], "face": "(111)", "cells_in_the_ending": 1, "outer_planes_before_relaxing": "O, Po at 0.8 Å, O at 1.6 Å", "on_the_relaxed_bare_face": "each element's outermost atom lies at a depth of 0.0 Å for O and 1.1 Å for Po", "hse06_gap_eV": 1.88, "r2scan_rvv10_gap_without_spin_orbit_coupling_eV": 1.92, "spin_orbit_coupling_included": true, "bare_ionisation_energy_eV": 6.3, "bare_electron_affinity_eV": 4.42}, "film": {"formula": "Mo3Ga", "space_group": "Pm-3n", "lattice_lengths_A": [4.935, 4.935, 4.935], "face": "(111)", "cells_in_the_ending": 1, "outer_planes_before_relaxing": "Mo₃, Ga at 0.7 Å, Mo₃ at 1.4 Å, Ga at 2.1 Å", "on_the_relaxed_bare_face": "each element's outermost atom lies at a depth of 0.0 Å for Mo and 0.7 Å for Ga", "note": "The lattice lengths are the unstrained crystal's, and the bare levels the strained film's.", "bare_work_function_eV": 4.11}, "fit": "1 cell of Mo₃Ga(111) on 3 of PoO₂(111), with [10-1] along [1-21], in 38.4 Å² and 90 atoms; the film is strained by −4.6% and −4.6% in the plane and +4.2% along its normal", "values": {"electron_barrier_eV": null, "hole_barrier_eV": null, "work_of_separation_J_per_m2": 2.9, "shortest_distance_across_A": 1.95, "interface_dipole_eV": null}, "standard_errors": {"electron_barrier_eV": null, "hole_barrier_eV": null, "interface_dipole_eV": null}, "definitions": {"electron_barrier_eV": "The substrate's conduction edge less the Fermi level.", "hole_barrier_eV": "The Fermi level less the substrate's valence edge.", "work_of_separation_J_per_m2": "The energy to part the interface into two relaxed slabs, with the film still strained.", "shortest_distance_across_A": "The shortest distance between an atom of the substrate and one of the film.", "interface_dipole_eV": "How far joining raises the film's levels against the substrate's, from where a common vacuum level puts them.", "standard_errors": "Rough allowances for tied endings, a field in a slab, charge in r²SCAN's bands or a semimetal's gap on the k-mesh. They aren't statistical, and leave out the method's own error."}, "search": ["the learned potential PET-MAD, with D3's dispersion, relaxed 32 placings of 2 pairs of endings, and has a work of separation of 3.58 J/m² for this one", "PoO₂ ends, before relaxing and in one cell of its face, in O, Po at 0.8 Å, O at 1.6 Å", "Mo₃Ga ends, before relaxing and in one cell of its face, in Mo₃, Ga at 0.7 Å, Mo₃ at 1.4 Å, Ga at 2.1 Å"], "other_endings": null, "bonding": "shortest distance across 1.95 Å (Mo–O, the film's atom first); contacts within 1.17 times their covalent radii and 0.7 Å of both atoms' shortest: Mo–O 7.8 per nm² at 1.95–2.04 Å", "structure": {"cell_A": [[0.0, 6.661, 0.0], [-5.769, -3.331, 0.0], [0.0, 0.0, 46.08]], "symbols": "O Po O O Po O O Po O O Po O O Po O O Po O O Po O O Po O O Po O O Po O O Po O O Po O O Po O O Po O O Po O O Po O O Po O O Po O Ga Mo Mo Mo Ga Mo Mo Mo Ga Mo Mo Mo Ga Mo Mo Mo Ga Mo Mo Mo Ga Mo Mo Mo Ga Mo Mo Mo Ga Mo Mo Mo Ga Mo Mo Mo", "substrate_atoms": 54, "positions_from_the_learned_potential_A": [[-3.96, 0.06, 7.02], [-1.77, 1.03, 7.79], [-3.99, 2.3, 8.62], [-1.86, 1.06, 10.05], [-3.98, 2.32, 10.91], [-3.81, -0.04, 11.69], [-3.85, 2.22, 13.31], [-3.85, 0.0, 14.09], [-1.92, 1.11, 14.88], [-3.85, 0.0, 16.45], [-1.92, 1.11, 17.23], [-3.85, 2.22, 18.02], [-1.93, 1.09, 19.69], [-3.83, 2.23, 20.27], [-3.86, -0.02, 21.35], [-3.86, 2.21, 22.96], [-3.86, -0.02, 23.45], [-1.87, 1.15, 24.73], [-0.12, 0.06, 7.02], [-3.69, 4.36, 7.79], [-0.15, 2.3, 8.62], [-3.78, 4.39, 10.05], [-0.13, 2.32, 10.91], [-5.73, 3.3, 11.69], [-5.77, -1.11, 13.31], [-5.77, 3.33, 14.09], [-3.85, 4.44, 14.88], [-5.77, 3.33, 16.45], [-3.85, -2.22, 17.23], [-5.77, -1.11, 18.02], [-3.86, 4.42, 19.69], [-5.75, -1.09, 20.27], [-0.02, 6.64, 21.35], [-0.01, 2.2, 22.94], [-0.02, 6.64, 23.45], [-3.92, -2.21, 24.74], [-2.04, 3.39, 7.02], [-5.62, 1.03, 7.79], [-2.07, -1.03, 8.62], [-5.7, 1.06, 10.05], [-2.05, -1.01, 10.91], [-1.88, 3.3, 11.69], [-1.92, 5.55, 13.31], [-1.92, 3.33, 14.09], [-5.77, 1.11, 14.88], [-1.92, 3.33, 16.45], [0.0, 4.44, 17.23], [-1.92, 5.55, 18.02], [-0.01, 4.43, 19.69], [-1.91, -1.09, 20.26], [-1.94, 3.31, 21.35], [-1.93, 5.54, 22.97], [-1.94, 3.31, 23.45], [-5.75, 1.03, 24.73], [-1.93, -1.11, 39.06], [-5.17, 1.3, 38.27], [-3.98, 3.82, 38.27], [-2.41, 1.53, 38.26], [-0.01, 2.21, 37.55], [-0.46, 6.31, 36.89], [-2.01, 3.9, 36.89], [-3.33, -0.22, 36.89], [-3.86, 2.22, 36.05], [-1.43, 1.39, 35.38], [-0.02, 3.86, 35.38], [-4.35, -1.93, 35.38], [-1.93, -1.11, 34.65], [-2.41, 3.05, 33.9], [-3.86, 0.55, 33.9], [-5.3, 3.06, 33.9], [-0.01, 2.22, 33.17], [-3.36, -1.94, 32.43], [-1.93, 0.54, 32.43], [-0.5, 4.72, 32.43], [-3.85, 2.22, 31.7], [-4.34, -0.28, 30.95], [-0.01, 0.56, 30.95], [-1.45, 3.05, 30.95], [-1.93, -1.11, 30.22], [-5.3, 1.4, 29.49], [-3.84, 3.88, 29.49], [-2.42, 1.38, 29.49], [-0.01, 2.22, 28.77], [-0.54, -0.24, 27.97], [-1.87, 3.91, 27.97], [-3.38, -0.34, 27.97], [-3.85, 2.22, 27.37], [-1.45, 1.55, 26.53], [-5.63, 0.47, 26.53], [-4.48, -2.04, 26.53]], "relaxed_positions_A": [[-3.96, 0.06, 7.02], [-1.77, 1.03, 7.79], [-3.99, 2.3, 8.62], [-1.86, 1.06, 10.05], [-3.98, 2.32, 10.91], [-3.81, -0.04, 11.69], [-3.85, 2.22, 13.31], [-3.85, 0.0, 14.09], [-1.92, 1.11, 14.88], [-3.85, 0.0, 16.45], [-1.92, 1.11, 17.23], [-3.85, 2.22, 18.02], [-2.05, 1.02, 19.58], [-3.91, 2.22, 20.38], [-4.04, 0.27, 21.35], [-3.88, 2.65, 22.92], [-3.85, -0.17, 23.66], [-1.99, 1.04, 24.57], [-0.12, 0.06, 7.02], [-3.69, 4.36, 7.79], [-0.15, 2.3, 8.62], [-3.78, 4.39, 10.05], [-0.13, 2.32, 10.91], [-5.73, 3.3, 11.69], [-5.77, -1.11, 13.31], [-5.77, 3.33, 14.09], [-3.85, 4.44, 14.88], [-5.77, 3.33, 16.45], [-3.85, -2.22, 17.23], [-5.77, -1.11, 18.02], [-3.8, 4.52, 19.63], [-5.69, -1.16, 20.45], [-0.04, 6.64, 20.97], [0.34, 1.94, 22.86], [0.03, 6.71, 23.95], [-3.21, -1.97, 24.78], [-2.04, 3.39, 7.02], [-5.62, 1.03, 7.79], [-2.07, -1.03, 8.62], [-5.7, 1.06, 10.05], [-2.05, -1.01, 10.91], [-1.88, 3.3, 11.69], [-1.92, 5.55, 13.31], [-1.92, 3.33, 14.09], [-5.77, 1.11, 14.88], [-1.92, 3.33, 16.45], [0.0, 4.44, 17.23], [-1.92, 5.55, 18.02], [0.01, 4.47, 19.55], [-1.83, -1.07, 20.27], [-1.76, 3.15, 21.3], [-2.28, 5.37, 22.6], [-2.02, 3.46, 23.43], [-5.81, 1.12, 24.55], [-1.93, -1.14, 38.96], [-5.18, 1.27, 38.17], [-3.98, 3.79, 38.17], [-2.41, 1.5, 38.17], [-0.01, 2.19, 37.46], [-0.47, 6.28, 36.79], [-2.01, 3.87, 36.8], [-3.33, -0.25, 36.79], [-3.86, 2.19, 35.95], [-1.43, 1.36, 35.28], [-0.02, 3.84, 35.28], [-4.35, -1.96, 35.28], [-1.93, -1.14, 34.56], [-2.41, 3.02, 33.81], [-3.86, 0.52, 33.81], [-5.3, 3.03, 33.81], [-0.01, 2.19, 33.08], [-3.37, -1.97, 32.33], [-1.93, 0.51, 32.33], [-0.5, 4.69, 32.33], [-3.86, 2.19, 31.6], [-4.35, -0.31, 30.84], [-0.01, 0.53, 30.85], [-1.45, 3.01, 30.85], [-1.93, -1.14, 30.12], [-5.29, 1.38, 29.37], [-3.83, 3.83, 29.36], [-2.45, 1.36, 29.37], [-0.02, 2.18, 28.65], [-0.58, -0.29, 27.88], [-1.88, 3.9, 27.87], [-3.35, -0.36, 27.89], [-3.86, 2.19, 27.18], [-1.43, 1.55, 26.36], [-5.62, 0.4, 26.37], [-4.47, -2.05, 26.37]], "largest_force_eV_per_A": 0.343}, "notes_on_the_results": {"warnings": ["The Fermi level has reached r²SCAN's own conduction band, whose carriers hold it back, so the barriers are less sure. The edges are read just behind the relaxed atoms.", "Relaxation hadn't settled in the joined cell (0.34 eV/Å).", "PoO₂ relaxed to a volume 10% under that of the measured structure from which it started.", "The comparison with measurements had no search of the whole zone, and took every spin–orbit shift from r²SCAN, so it doesn't test how the edges of PoO₂ are found here."], "why_null": "Values of electron_barrier_eV, hole_barrier_eV, interface_dipole_eV and other_endings that aren't known to be sound are left out."}, "run_times": ["structure search with the learned potential PET-MAD and D3 (90 atoms): 386 s on 16 vCPUs (AMD EPYC).", "r²SCAN+rVV10 potentials and edges of a bulk crystal in our DFT code (3 atoms): 3 s on 16 vCPUs (AMD EPYC).", "HSE06 band edges of a bulk crystal in our DFT code (3 atoms): 12 s on 16 vCPUs (AMD EPYC).", "r²SCAN+rVV10 relaxation of a slab in our DFT code, 7 runs (54 to 90 atoms): 455 to 4,311 s each on 16 vCPUs (AMD EPYC, Intel Xeon).", "r²SCAN+rVV10 single point of a slab in our DFT code, 3 runs (54 to 90 atoms): 270 to 4,456 s each on 16 vCPUs (Intel Xeon).", "r²SCAN+rVV10 relaxation of a slab in our DFT code, 2 runs (36 atoms): 216 to 428 s each on 16 vCPUs (Intel Xeon).", "r²SCAN+rVV10 single point of a slab in our DFT code, 2 runs (36 atoms): 61 to 134 s each on 16 vCPUs (Intel Xeon).", "HSE06 band edges of PoO₂, at listed points and over the zone, in our DFT code (3 atoms): 7 s on 16 vCPUs (AMD EPYC).", "HSE06 band edges of PoO₂ over the zone, without and with spin–orbit coupling, each started from r²SCAN, in our DFT code (3 atoms): 23 s on 16 vCPUs (Intel Xeon)."]}